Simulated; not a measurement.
{"formula": "VO", "space_group": "Pmmn", "property": "relaxed structure and ground state", "method": {"name": "revPBE+D3", "program": "dft", "in_general": "The crystal is relaxed with density functional theory in a plane-wave PAW code, using revPBE+D3, with spin. That is revPBE, a GGA functional, with the D3(BJ) correction for dispersion forces. DFT starts from a learned potential's guess (PET-MAD or PET-OMat) where that lies near the starting structure, and from the starting structure too where the guess goes far. A few collinear magnetic orders are tried wherever a moment survives, and the relaxation keeps the starting symmetry unless such an order lowers it. All this is at 0 K, for perfectly ordered crystals, without zero-point energy, spin–orbit coupling or a Hubbard U.", "caveats": ["Real VO has many of both its V and its O sites empty. This is the ideal structure, with none empty."]}, "caution": "Some of these results are doubtful; see the notes after them.", "values": {"volume_Å3_per_atom": 9.14, "density_g_per_cm3": 6.08, "formation_energy_eV_per_atom": -1.611, "band_gap_eV": 0.57, "least_direct_gap_eV": 0.8, "magnetic_order": "antiferromagnetic", "net_spin_moment_μB_per_formula_unit": 0.0, "largest_atomic_spin_moment_μB": 1.67}, "structure": {"origin_choice": 2, "cell": {"a": 3.153, "b": 4.122, "c": 2.812}, "sites": [["V", "2a", 0.25, 0.25, 0.1845], ["O", "2b", 0.25, 0.75, 0.3093]], "relaxed_in": "revPBE+D3", "starting_structure": "a calculated one from the Materials Project", "before_relaxation": {"space_group": "Fm-3m", "cell": {"a": 4.419}, "sites": [["V", "4a", 0, 0, 0], ["O", "4b", 0.5, 0.5, 0.5]]}}, "notes_on_the_results": {"notes": ["Relaxed VO: space group Pmmn, 4 atoms in the primitive cell, 9.14 Å³ per atom, 6.08 g/cm³", "The crystal began in space group Fm-3m with 2 atoms in the primitive cell, and lost some of that symmetry.", "Neighbours: V has 6 O (2 at 2.09, 2 at 2.10 and 2 at 2.12 Å) and 6 V (4 at 2.79 and 2 at 2.81 Å) [VO₆ octahedron, angles 83 to 97°]. O has 6 V (2 at 2.09, 2 at 2.10 and 2 at 2.12 Å).", "Formation energy: −1.611 eV per atom, from bcc V (space group Im-3m) and O₂ molecules.", "Magnetism: antiferromagnetic, with no net moment. Spins are opposed in all of the V–V pairs at 2.79 Å and in all at 2.81 Å. The spins form (001) layers 1.0 to 1.8 Å apart, two up and two down. In the usual cubic axes of the undistorted crystal, they are (110) layers. The pairs that O bridges at over 140° are V–O–V at 4.12 Å (161°), all parallel; and V–O–V at 4.22 Å (179°), all opposed. The moments within atomic spheres, whose radii are about 0.4 of each atom's shortest bond and so grow with it, are V ±1.67 μB.", "This is the lowest state found from 18 collinear starts. On the structure relaxed from parallel spins, rougher runs with fewer k-points give the states these energies in meV per V, by the share of V–V pairs that are opposed: 2/3 at 2.95 Å and 1/3 at 4.17 Å, −327; 2/3 at 2.95 Å and none at 4.17 Å, −313; 7/12 at 2.95 Å and half at 4.17 Å, −237; this order (half at 2.95 Å and 2/3 at 4.17 Å), −227; half at 2.95 Å and all at 4.17 Å, −160; parallel (1.1 μB on V), 0. With each relaxed and with the full k-points, this state lies 504 meV per V below parallel spins. The order that is lowest in the list was relaxed too, and ended clearly higher. The list leaves out further states, from −153 up.", "This order ends lower than in the list, after a relaxation that strains the crystal by up to 6.8% and shifts atoms by up to 0.19 Å.", "The starting symmetry leaves electrons in a partly filled degenerate level, which this order's lower symmetry splits. Parallel spins weren't found with it split alike, so the difference between the two isn't a coupling of spins alone, and isn't counted as one.", "Band gap (revPBE+D3): 0.57 eV, indirect. The least direct gap is 0.80 eV. That is in the zone of the magnetic cell, which is twice as large as the crystal's primitive cell and folds its bands."]}, "run_times": {"this_calculation": ["The learned potential PET-OMat, first guess at the structure, which DFT may not use (2 atoms): 6 s on 4 vCPUs (AMD EPYC).", "revPBE+D3 single point, 32 runs: from 1 s (2 atoms, 432 k-points, spin-polarised) to 14 s (8 atoms, 256 k-points, spin-polarised, light settings) on 4 vCPUs (Intel Xeon), summing to 2.7 min.", "revPBE+D3 relaxation, 15 runs: from 2 s (4 atoms, 500 k-points, spin-polarised, 2 steps) to 2.2 min (8 atoms, 486 k-points, spin-polarised, 10 steps) on 4 vCPUs (Intel Xeon), summing to 8.3 min.", "revPBE+D3 relaxation, 4 runs (8 atoms, spin-polarised): from 12 s (240 k-points, 2 steps) to 95 s (600 k-points, 12 steps) on 16 vCPUs, summing to 3.4 min.", "revPBE+D3 single point with band energies (8 atoms, 504 k-points, bands at 291 k-points, spin-polarised): 7 s on 16 vCPUs (Intel Xeon).", "revPBE+D3 single point with band energies, 2 runs (8 atoms, 504 k-points, spin-polarised): 12 s (bands at 27 k-points) and 13 s (bands at 41 k-points) on 4 vCPUs (Intel Xeon).", "s-dftd3, D3 dispersion energies at several volumes (8 atoms): 1 s on 4 vCPUs (AMD EPYC).", "Together these used 1.7 vCPU-hours."]}}